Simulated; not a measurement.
{"formula": "CaInVF6", "space_group": "P312", "property": "band gap and magnetic moments under pressure", "method": {"name": "r²SCAN+U (U = 1 eV on V), from cells of slightly less and more volume with the shape and atoms relaxed, at 0 K", "program": "dft", "known_error": "In our tests of r²SCAN on nine mostly stiff crystals without moments, the gap's dE/d ln V was on average 1.0 eV from the measured one and its dE/dP 7 meV per GPa, though a soft crystal's error per GPa can be many times that, and those tests say nothing of a magnet's slopes."}, "notes": ["The remaining notes are on the crystal's structure and ground state.", "In our tests on five chlorides and bromides, the gap in r²SCAN with a U was up to 1.5 eV too narrow. We have tested no fluoride, whose gap may be several eV too narrow.", "r²SCAN+U can choose the wrong magnetic order, or give one to a crystal that really has none."], "caution": "The crystal's structure or ground state is in some doubt; see the notes after the results.", "structure": {"cell": {"a": 5.712, "c": 5.647}, "sites": [["Ca", "1a", 0, 0, 0], ["In", "1d", "1/3", "2/3", 0.5], ["V", "1e", "2/3", "1/3", 0], ["F", "6l", 0.3732, 0.0576, 0.8089]], "relaxed_in": "r²SCAN+U (U = 1 eV on V)", "starting_structure": "a calculated one from the Alexandria database"}, "values": {"gap_slope_with_pressure_meV_per_GPa": -115, "gap_slope_with_log_volume_eV": 3.11, "least_direct_gap_slope_with_log_volume_eV": 3.12, "log_moment_slope_with_log_volume": 0.01, "hydrostatic_bulk_modulus_GPa": 27.1}, "ground_state": {"method": "r²SCAN+U", "program": "dft", "energy_above_hull_meV_per_atom": 83, "band_gap_eV": 1.68, "magnetic_order": "ferromagnetic", "kind_of_order_is_decided_in_this_method": false}, "notes_on_the_results": {"notes": ["With 2% less and more volume (steps of 0.02 in ln V), and the shape and atoms relaxed, in the same magnetic order, the pressure changes by +0.57 and −0.52 GPa, which is a bulk modulus of 27.1 GPa. Each 1% of volume changes a by 0.06% and c by 0.88%.", "The r²SCAN+U gap changes by −67 meV when squeezed and by +57 meV when stretched, so dE/d ln V is 3.11 eV and dE/dP is −115.0 meV per GPa.", "The gap stays direct, so the least direct gap has nearly the same slope.", "The integral of the spin density's size, which is 0.23 μB per atom, changes by −0.02% when squeezed and by +0.02% when stretched, so d ln m/d ln V is 0.01. The net moment doesn't change.", "The remaining notes are on the crystal's structure and ground state.", "The magnetic order is undecided, since the lowest states are too close to rank with confidence.", "The gap depends on the order: in r²SCAN+U and on the same k-points, another state, with opposed spins and no net moment, has a gap that is 0.13 eV wider."]}, "run_times": {"this_property": ["r²SCAN+U relaxation in a fixed cell, 5 runs (9 atoms, 7×7×7 k-mesh, spin-polarised): from 8 s (1 step) to 23 s (4 steps) on 16 vCPUs (AMD EPYC), summing to 75 s.", "r²SCAN+U single point with band energies, 3 runs (9 atoms, 7×7×7 k-mesh, spin-polarised): from 9 s (bands at 45 k-points) to 14 s (bands at 44 k-points) on 16 vCPUs (AMD EPYC), summing to 32 s.", "Together these used 29 vCPU-minutes."]}}